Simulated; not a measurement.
{"formula": "CsK2HgBr5", "space_group": "Immm", "property": "refractive index and optical absorption", "method": {"name": "r²SCAN+rVV10 by independent particles, moved to HSE06's gap, without excitons, local fields, phonons or spin–orbit coupling", "program": "dft", "known_error": "In our tests on 54 crystals with direct gaps over 1.2 eV, it missed the refractive index measured below the gap by 3% on average, while Abbe numbers were about a quarter too high, and absorption near the edge was often only half the measured."}, "notes": ["If p, d or f levels of Hg form a band edge, spin–orbit coupling mixes them, which can brighten a weak or forbidden transition, though not one that parity forbids, and can shrink the spread between polarisations.", "The onsets share the error of HSE06's gap. In our tests on 150 semiconductors to which it gave 1 to 4 eV, HSE06 missed the measured gap by 0.3 eV on average, and was up to about 1 eV too narrow in ionic ones.", "The remaining notes are on the crystal's structure and ground state.", "The gap of a halide in r²SCAN+rVV10 is typically 25 to 35% too narrow, by our tests."], "structure": {"cell": {"a": 5.371, "b": 7.811, "c": 15.606}, "sites": [["Cs", "2a", 0, 0, 0], ["K", "4j", 0.5, 0, 0.2962], ["Hg", "2c", 0.5, 0.5, 0], ["Br", "2d", 0.5, 0, 0.5], ["Br", "8l", 0, 0.2483, 0.3677]], "relaxed_in": "r²SCAN+rVV10", "starting_structure": "a calculated one from the Alexandria database"}, "values": {"refractive_index_at_long_wavelengths": 1.82, "electronic_permittivity": 3.32, "refractive_index_at_589_nm": 1.9, "refractive_index_at_589_nm_by_polarisation": {"along a": 1.95, "along b": 1.87, "along c": 1.87}, "birefringence_at_long_wavelengths": 0.064, "birefringence_at_589_nm": 0.076, "abbe_number": null, "onset_of_direct_absorption_at_1_per_μm_eV": 3.0, "onset_above_band_gap_eV": 0.59, "onset_of_direct_absorption_at_10_per_μm_eV": 3.72, "direct_absorption_at_589_nm_per_μm": 0, "efficiency_of_an_ideal_solar_cell_0.5_μm_thick_by_direct_absorption_percent": 3.7}, "ground_state": {"method": "r²SCAN+rVV10", "program": "dft", "energy_above_hull_meV_per_atom": 36, "magnetic_order": "none"}, "notes_on_the_results": {"notes": ["Every transition is moved up by 0.65 eV, which makes the least direct gap 2.64 eV, as in HSE06. The band gap in HSE06 is 2.41 eV, and without phonons nothing is absorbed between the two.", "The transition across r²SCAN+rVV10's least direct gap, at Γ, is forbidden or nearly so: its Kane energy 2|p|²/m is under 0.01 eV. The first transition at that point whose mean Kane energy is 1 eV or more lies 0.80 eV higher.", "Direct absorption that is under 1 per μm, but can still matter in a thick piece, begins at the least direct gap of 2.64 eV.", "Some polarisation reaches 1 per μm at 2.96 eV, and at 3.45 eV all of them do, a spread of 0.49 eV. By axis, it is first reached at 3.45 eV along a, 2.96 eV along b and 3.34 eV along c.", "Up to 10 eV, the mean ε₂, smoothed by 0.1 eV, has peaks of 2.6 at 4.2 eV, 1.8 at 5.5 eV, 3.9 at 7.6 eV and 3.8 at 9.6 eV.", "The mean index rises by 0.0697 from 656 to 486 nm, for an Abbe number of 12.9, which doesn't count, since the crystal absorbs at or near those wavelengths.", "Sunlight (AM1.5G) offers 7.4 mA/cm² above the band gap of 2.41 eV, of which a film 500 nm thick on a mirror, with no reflection at its front, absorbs 1.9 by direct transitions. With only the radiative loss of a perfect absorber with that gap, a film's efficiency would be 3.7%."]}, "run_times": {"this_property": ["HSE06 single point with band energies (9 atoms, 36 k-points, bands at 3 k-points): 26 s on 16 vCPUs (Intel Xeon).", "r²SCAN+rVV10 single point with independent-particle optics (9 atoms, 48 k-points, 97 bands, k·p interpolation between the k-points): 33 s on 4 vCPUs (AMD EPYC).", "r²SCAN+rVV10 single point with independent-particle optics (9 atoms, 48 k-points, 1 k-point for the optics, 20 empty bands): 19 s on 4 vCPUs (AMD EPYC).", "Together these used 10 vCPU-minutes."]}}